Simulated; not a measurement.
{"formula": "AgCoO2", "space_group": "P6_3/mmc", "property": "point defect", "of": {"defect": "interstitial Li"}, "method": {"name": "r²SCAN supercell at one k-point, searched from several starting structures in PBEsol, corrected for its size, and set against HSE06's band edges", "program": "VASP 6.6.1, with our DFT code for the band edges and the permittivity, and pydefect 0.10.1 for the correction"}, "notes": ["Charges from +1 to −1 were calculated, in a supercell of 96 atoms whose images lie 9.9 Å apart. There, at one mean-value k-point, away from Γ, VASP relaxed six defect structures with PBEsol, and then, with r²SCAN, the best at each charge that the defect held. A relaxation stops, often at its first step in the second functional, once it is predicted to gain under 4 meV more in the first or 8 meV in the second, and that gain is counted. One that runs out of steps may have up to 50 meV left. The size correction (after Kumagai and Oba) uses a static permittivity of 11.3 to 13.0 by axis.", "This method can miss carriers that trap themselves on low-spin Co in its oxides, so it may miss one on Co here, and a shallow level may in truth be deep.", "O₂ is taken as no richer than at 1000 K and 1 bar, and all else is at 0 K.", "The remaining notes are on the crystal's structure and ground state.", "r²SCAN puts Cu's and Ag's filled d levels too high, so such a compound's gap is typically 0.8 to 1.5 eV too narrow, and can close."], "caution": "Some of these results are doubtful; see the notes after them.", "structure": {"cell": {"a": 2.859, "c": 12.282}, "sites": [["Ag", "2c", "1/3", "2/3", 0.25], ["Co", "2a", 0, 0, 0], ["O", "4f", "1/3", "2/3", 0.0778]], "relaxed_in": "r²SCAN", "starting_structure": "a calculated one from the Materials Project"}, "values": {"host_band_gap_eV": 2.76, "stable_charges": [1, 0], "transition_levels": [{"charges": "+1/0", "above_valence_band_eV": null, "below_conduction_band_eV": null}], "formation_energy_with_fermi_level_at_valence_band_top_eV": {"+1": 0.89, "0": null}, "formation_energy_with_fermi_level_in_mid_gap_eV": 2.27, "growth_for_these_energies": {"favours_the_defect": "most", "chemical_potentials_from_elements_at_0_K_eV": {"Li": -3.02}, "in_equilibrium_with": ["elemental Ag", "solid LiCoO₂ from the Materials Project"]}}, "ground_state": {"method": "r²SCAN", "program": "our DFT code", "energy_above_hull_meV_per_atom": 0, "magnetic_order": "none"}, "notes_on_the_results": {"notes": ["Aligned by the mean electrostatic potential, HSE06's valence-band top lies 1.18 eV below r²SCAN's, and its conduction-band bottom 0.53 eV above r²SCAN's, whose gap is 1.06 eV with the supercell's settings. Unless it is said below, a deep level stays put while those edges move, so its depth changes by that edge's shift.", "At a charge of +1, it has 3 O at 1.78 Å.", "From its element at 0 K, whatever else that would form, it costs 3.02 eV less.", "At a charge of 0 no state was found that holds the electron tightly, but it may well trap itself on Co, so that charge's energy and levels aren't settled.", "These numbers aren't settled, and are only for information. With the Fermi level at the valence-band top, the formation energy came out at 3.60 eV at a charge of 0. Counted from the valence-band top, the runs put the level (+1/0) at 2.71 eV.", "Only its likeliest places were calculated, so a lower one may have been missed. Only the nearest neighbours are listed, so longer bonds may be left out. The host's Co may turn high-spin beside a defect, which wasn't sought, so lower states may have been missed. HSE06 may make the gap of a non-magnetic compound of Co far too wide, as it does pyrite's by over 1 eV, so levels may lie nearer one edge or both than is given. The edges' error also passes into the formation energies of charged states, and of those with a shallow or localised carrier."], "on_the_method": {"known_error": "This sort of defect wasn't checked systematically, but donors' levels deeper than 0.1 eV were 0.4 eV from measured ones on average, and anion vacancies' 0.6 eV; formation energies were 0.5 eV off for Schottky and Frenkel pairs, nearly all in halides, and a like calculation of neutral oxygen vacancies was 0.8 eV off."}}, "run_times": {"this_property": ["Our DFT code, r²SCAN single point (8 atoms, 128 k-points): 3 s on 4 vCPUs (AMD EPYC 9R45).", "Our DFT code, HSE06 single point with band energies (8 atoms, 300 k-points, bands at 4 k-points): 50 s on 16 vCPUs (Intel Xeon).", "Our DFT code, r²SCAN single point with band energies (8 atoms, 300 k-points, bands at 4 k-points): 6 s on 4 vCPUs (Intel Xeon).", "Our DFT code, r²SCAN DFPT Γ-point phonons, permittivity and Born charges with their ground state (8 atoms, 363 k-points, further k-points of its own for the field's response): 21 s on 16 vCPUs (AMD EPYC).", "pydefect, finite-size charge corrections, 6 runs: 2 to 3 s each on 4 vCPUs, summing to 16 s.", "Its runs, timed or not, include those on the perfect crystal, and any on an element, but not those behind its hull of competing phases."]}}